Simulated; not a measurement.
{"formula": "ScPtGaSi", "space_group": "Amm2", "property": "electric field gradients and quadrupole couplings", "method": {"name": "r²SCAN", "program": "dft", "known_error": "These runs use's own PAW data, which differ from the ground state's."}, "notes": ["The gradients are for atoms at rest. Vzz is the tensor's principal value of largest size. A coupling is the size of eQVzz/h, for the isotope's tabulated quadrupole moment Q (Stone, IAEA, INDC(NDS)-0833, 2021). A site's number counts its element's sites in the structure's order.", "Spin–orbit coupling is left out, which can move the gradients at and beside Pt. In our tests it moved some heavy elements' by next to nothing, and Bi's in Bi₂Se₃ by over half."], "caution": "Some of these results are doubtful; see the notes after them.", "values": {"sites": {"Sc1": {"Vzz_1e21_V_per_m2": -1.93, "asymmetry": 0.94, "isotope": "45Sc", "quadrupole_coupling_size_MHz": 10.3, "highest_NQR_line_MHz": 2.0}, "Sc2": {"Vzz_1e21_V_per_m2": 2.2, "asymmetry": 0.7, "isotope": "45Sc", "quadrupole_coupling_size_MHz": 11.7, "highest_NQR_line_MHz": 2.37}, "Pt1": {"Vzz_1e21_V_per_m2": 11.9, "asymmetry": 0.53, "Vzz_axis": "along a"}, "Pt2": {"Vzz_1e21_V_per_m2": 12.4, "asymmetry": 0.17, "Vzz_axis": "along a"}, "Ga": {"Vzz_1e21_V_per_m2": 3.17, "asymmetry": 0.42, "isotope": "69Ga", "quadrupole_coupling_size_MHz": 13.1, "highest_NQR_line_MHz": 6.74}, "Si": {"Vzz_1e21_V_per_m2": 1.44, "asymmetry": 0.23}}}, "structure": {"cell": {"a": 6.362, "b": 4.18, "c": 9.717}, "sites": [["Sc", "2a", 0, 0, 0], ["Sc", "2b", 0.5, 0, 0.1596], ["Pt", "2a", 0, 0, 0.2819], ["Pt", "2b", 0.5, 0, 0.8668], ["Ga", "4c", 0.2973, 0, 0.4605], ["Si", "4c", 0.1987, 0, 0.7092]], "relaxed_in": "r²SCAN", "starting_structure": "a calculated one from the Open Quantum Materials Database"}, "ground_state": {"method": "r²SCAN", "program": "dft", "energy_above_hull_meV_per_atom": 62, "magnetic_order": "none"}, "notes_on_the_results": {"notes": ["By Löwdin's projections in the DFT code, Pt1's d orbitals hold 8.94 electrons, and dxy + dx²−y² − (dxz + dyz)/2 − dz² is +0.02, with z along the axis of Vzz; Pt2's d orbitals hold 8.95 electrons, and dxy + dx²−y² − (dxz + dyz)/2 − dz² is +0.07, with z along the axis of Vzz. These counts move charge from anions to cations, so they compare only between sites with like neighbours, and to about 0.03 electron. A positive imbalance makes Vzz more positive, but uneven p orbitals, which aren't counted, often outweigh it.", "The gradient at Pt1 and Pt2 is what is left of large parts that cancel.", "At Sc1, Sc2, Ga and Si, a coarser mesh of k-points may change the gradient by up to a quarter, or by 0.04 × 10²¹ V/m² where it is small.", "We haven't compared a gradient at Pt1 and Pt2 with measurement, so the known error doesn't cover it.", "Where the asymmetry is near 1, Vzz's sign and axis say little."]}, "run_times": {"this_property": ["r²SCAN single point with electric field gradients (8 atoms, 3,240 k-points): 3.5 min on 4 vCPUs (Intel Xeon).", "r²SCAN single point with electric field gradients on a coarser k-mesh as a check (8 atoms, 1,350 k-points): 67 s on 4 vCPUs (Intel Xeon).", "r²SCAN single point (8 atoms, 750 k-points): 76 s on 4 vCPUs (Intel Xeon).", "Together these used 24 vCPU-minutes."]}}